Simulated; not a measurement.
{"formula": "SrLa2Zn6", "space_group": "P6/mmm", "property": "optical response and colour of a metal", "method": {"name": "r²SCAN", "program": "dft", "known_error": "In our tests on 21 metals, its reflectance near 633 nm missed the measured one by 4 percentage points in the median, but by 19 to 28 in copper, TiN and AuAl₂, and in an earlier test by 38 in VN."}, "notes": ["The spectrum is that of independent particles, without local fields or spin–orbit coupling. The free electrons' damping isn't calculated, but taken as 0.1 eV. The transitions between bands are smeared by 0.1 eV, and their lifetimes, which would smooth peaks and dips, are left out.", "A reflectance is a flat surface's at normal incidence, and the colour is that of its mirror reflection in daylight. They and ε are means over polarisations. The film is free-standing and has that mean ε, and the sunlight is AM1.5G. The sphere is far smaller than the wavelength, and a value for a range is a mean over photon energy.", "r²SCAN misplaces the f levels of La, so the transitions from or to them are unreliable.", "The lowest plasmon is taken as the first energy at which ε₁ rises through zero with an ε₂ under 2, or under 5 if that zero is sharp. The strongest peak of energy loss can lie far higher. Over 8 eV ε₁ often grazes zero, so the plasmon can be many eV wide, and another zero could have counted. Its energy hasn't been tested against measurement."], "structure": {"cell": {"a": 7.945, "c": 3.838}, "sites": [["Sr", "1a", 0, 0, 0], ["La", "2c", "1/3", "2/3", 0], ["Zn", "6k", 0.3337, 0, 0.5]], "relaxed_in": "r²SCAN", "starting_structure": "a calculated one from the Alexandria database"}, "values": {"unscreened_plasma_energy_of_free_electrons_eV": 3.54, "least_unscreened_plasma_energy_over_polarisations_eV": 3.12, "polarisation_of_plasmon_and_onset": "along c", "lowest_plasmon_eV": 11.14, "interband_onset_eV": null, "reflectance_percent": {"450 nm": 54, "550 nm": 59, "633 nm": 65, "650 nm": 66}, "permittivity_at_633_nm": {"ε1": -8.9, "ε2": 11}, "interband_ε2": {"0.5 eV": 92, "0.75 eV": 43, "1 eV": 35, "1.25 eV": 31, "1.5 eV": 21, "2 eV": 11, "3 eV": 6.0, "5 eV": 7.5}, "plasmonic_quality_−ε1/ε2_at_633_nm": 0.78, "colour_CIELAB": {"L*": 82, "a*": -1, "b*": 6, "C*": 6}, "sunlight_absorbed_by_an_opaque_piece_percent": 34, "daylight_through_a_10_nm_film_percent": 36, "width_of_hyperbolic_range_eV": 0.0, "absorption_of_a_small_sphere_in_water_um2_per_um3": {"400 to 700 nm": 31, "700 to 1350 nm": 4.9}, "mean_interband_ε2_from_800_to_2500_nm": 39}, "ground_state": {"method": "r²SCAN", "program": "dft", "energy_above_hull_meV_per_atom": 28, "magnetic_order": "none"}, "notes_on_the_results": {"notes": ["The free electrons' plasma energy is 3.54 eV (3.1 across c and 4.3 along c). The plasmon is given for light polarised along c, where the crystal conducts best. That polarisation's ε₁ first rises through zero at 4.20 eV, but with an ε₂ of 4.6 that is too damped to count as a plasmon. With such a loss a zero counts only if its width is under a fifth of its energy, and this one's width is 3.23 eV. The lowest zero that is sharp, or has little loss, is the plasmon at 11.14 eV.", "Up to 8 eV, the mean ε₂ of the transitions between bands has a local peak of 9.2 at 4.4 eV. For light polarised along c, the ε₂ of the transitions between bands is already over 1 at 0.3 eV, the lowest energy that is looked at, so no onset is given. A clear window, in which it stays under 1 just above the plasmon, is looked for only where the plasmon lies under 5 eV.", "Between 0.5 and 5 eV, a small sphere of it in water absorbs with its most prominent peak at 3.14 eV, where its cross-section for each volume is 57 μm² per μm³ and ε is −1.6 + 4.5i for the polarisation that absorbs most. The sphere's plasmon needs ε₁ near −3.5 and a small ε₂.", "From 3.33 eV to 4.19 eV, ε₁ is negative for one polarisation and positive for another, and that is the widest of several such stretches. But to count as hyperbolic it has to be larger in size than ε₂ in both, and no such range is 0.05 eV wide. Within that stretch it comes nearest at 3.64 eV, where ε is 2.0 + 5.6i across c and −2.4 + 4.9i along c."]}, "run_times": {"this_property": ["r²SCAN single point with independent-particle optics (9 atoms, 396 k-points, 88 empty bands, k·p interpolation between the k-points): 36 min on 4 vCPUs (AMD EPYC)."]}}